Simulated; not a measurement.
{"series": "The Si adatom on Pd2Si (Fe2P type)", "what_changes": "the face", "about": "These values are gathered from the members' own records, and the series may have further members that aren't given here. A pair of members is compared in the methods that have both. The methods disagree on it if two put it in opposite orders, each by more than any stated margin, and it's otherwise too close to tell if one is within that margin. Signs are counted likewise. A percentage is null where the mean size is within the margin. Agreement between methods doesn't show that they're right.", "quantities": [{"quantity": "its migration barrier in the easiest direction, in eV", "methods_and_checks": ["Plane-wave DFT, on the structures of each member's meta-GGA, which began from a learned potential's search. PBEsol and RPBE are single points. A migration barrier is the highest saddle of the lowest route found on which the defect advances without end, over the lowest form that has the same atoms, which needn't lie on that route. The faces are bare and relaxed, and are ideal cuts unless a note says otherwise. A plane's energy here is the mean of an ideal cut's two sides, so a single face of another plane can be lower. This method missed its lab check. The main method differed from 11 measured barriers of a metal's own adatom, on faces of Al, Cu, Ir, Rh and W, by 22% on average (9 too high), and gave no value for 1 more. Our limit for passing is 20%. Vacancies, formation energies and compounds' faces are unchecked."], "members": [{"member": "(0001)", "note": "Its cell has 81 sites.", "r²SCAN": 1.03, "PBEsol": 1.02, "RPBE": 0.98}, {"member": "(10-10)", "note": "Its cell has 90 sites. From the route's own lowest form its barrier is 0.52 eV in r²SCAN.", "r²SCAN": 0.79, "PBEsol": 0.84, "RPBE": 0.6}, {"member": "(10-11)", "note": "Its cell has 87 sites.", "r²SCAN": 0.68, "PBEsol": 0.72, "RPBE": 0.61}, {"member": "(11-20)", "note": "Its cell has 208 sites. From the route's own lowest form its barrier is 0.41 eV in r²SCAN. The potential's search left paths untried or unsettled that might be lower. A route's highest point is one of its forms, since no barrier beyond that was resolved. A limiting hop's elastic band was stopped when it had nearly converged, or the program doubted it. In r²SCAN the Pd adatom on (11-20) forms for under 0.15 eV, so in equilibrium this face wouldn't stay as it was cut. In r²SCAN the Pd vacancy on (11-20) forms for under 0.15 eV, so in equilibrium this face wouldn't stay as it was cut.", "r²SCAN": 0.93, "PBEsol": 0.88, "RPBE": 0.83}, {"member": "(11-21)", "note": "Its cell has 108 sites. Its face's top atoms have shifted, to a form that DFT puts under the ideal cut.", "r²SCAN": 0.68, "PBEsol": 0.7, "RPBE": 0.6}], "agreement": {"margin": 0.05, "all methods": {"on_each_member's_sign": {"agree": 5, "disagree": 0}, "on_each_pair's_order": {"agree": 6, "disagree": 0, "too_close_to_tell": 4}}, "PBEsol against r²SCAN": {"on_each_member's_sign": {"agree": 5, "disagree": 0}, "on_each_pair's_order": {"agree": 8, "disagree": 0, "too_close_to_tell": 2}, "mean_difference": 0.01, "mean_absolute_difference_as_percent_of_the_mean_size": 4.1, "mean_absolute_difference_in_changes_between_members_as_percent_of_their_mean_size": 26.3}, "RPBE against r²SCAN": {"on_each_member's_sign": {"agree": 5, "disagree": 0}, "on_each_pair's_order": {"agree": 7, "disagree": 0, "too_close_to_tell": 3}, "mean_difference": -0.098, "mean_absolute_difference_as_percent_of_the_mean_size": 11.9, "mean_absolute_difference_in_changes_between_members_as_percent_of_their_mean_size": 32.6}}}, {"quantity": "its activation energy in the easiest direction, with its effective formation from the bulk at the exact composition, in eV", "methods_and_checks": ["Plane-wave DFT, on the structures of each member's meta-GGA, which began from a learned potential's search. PBEsol and RPBE are single points. A migration barrier is the highest saddle of the lowest route found on which the defect advances without end, over the lowest form that has the same atoms, which needn't lie on that route. The faces are bare and relaxed, and are ideal cuts unless a note says otherwise. A plane's energy here is the mean of an ideal cut's two sides, so a single face of another plane can be lower. This method missed its lab check. The main method differed from 11 measured barriers of a metal's own adatom, on faces of Al, Cu, Ir, Rh and W, by 22% on average (9 too high), and gave no value for 1 more. Our limit for passing is 20%. Vacancies, formation energies and compounds' faces are unchecked."], "members": [{"member": "(0001)", "note": "Its cell has 81 sites. The crystal distorts easily: one vacancy or antisite can shift half of the bulk cell's atoms by about 0.08 Å or more, so its defects' energies and entropies may depend on the cell more than most crystals' do. The perfect crystal is close to unstable: its cell's softest vibration, of 0.4 THz, goes to 0.8i THz when its lengths grow by 1%. So its harmonic entropies and prefactors, and the numbers of defects and rates that rest on them, may be off tenfold or more.", "r²SCAN": 1.62, "PBEsol": 1.79, "RPBE": 1.6}, {"member": "(10-10)", "note": "Its cell has 90 sites. From the route's own lowest form its barrier is 0.52 eV in r²SCAN. The crystal distorts easily: one vacancy or antisite can shift half of the bulk cell's atoms by about 0.08 Å or more, so its defects' energies and entropies may depend on the cell more than most crystals' do. The perfect crystal is close to unstable: its cell's softest vibration, of 0.4 THz, goes to 0.8i THz when its lengths grow by 1%. So its harmonic entropies and prefactors, and the numbers of defects and rates that rest on them, may be off tenfold or more.", "r²SCAN": 1.44, "PBEsol": 1.63, "RPBE": 1.29}, {"member": "(10-11)", "note": "Its cell has 87 sites. The crystal distorts easily: one vacancy or antisite can shift half of the bulk cell's atoms by about 0.08 Å or more, so its defects' energies and entropies may depend on the cell more than most crystals' do. The perfect crystal is close to unstable: its cell's softest vibration, of 0.4 THz, goes to 0.8i THz when its lengths grow by 1%. So its harmonic entropies and prefactors, and the numbers of defects and rates that rest on them, may be off tenfold or more.", "r²SCAN": 1.45, "PBEsol": 1.62, "RPBE": 1.4}, {"member": "(11-20)", "note": "Its cell has 208 sites. From the route's own lowest form its barrier is 0.41 eV in r²SCAN. The potential's search left paths untried or unsettled that might be lower. A route's highest point is one of its forms, since no barrier beyond that was resolved. A limiting hop's elastic band was stopped when it had nearly converged, or the program doubted it. In r²SCAN the Pd adatom on (11-20) forms for under 0.15 eV, so in equilibrium this face wouldn't stay as it was cut. In r²SCAN the Pd vacancy on (11-20) forms for under 0.15 eV, so in equilibrium this face wouldn't stay as it was cut. The crystal distorts easily: one vacancy or antisite can shift half of the bulk cell's atoms by about 0.08 Å or more, so its defects' energies and entropies may depend on the cell more than most crystals' do. The perfect crystal is close to unstable: its cell's softest vibration, of 0.4 THz, goes to 0.8i THz when its lengths grow by 1%. So its harmonic entropies and prefactors, and the numbers of defects and rates that rest on them, may be off tenfold or more.", "r²SCAN": 1.17, "PBEsol": 1.43, "RPBE": 1.06}, {"member": "(11-21)", "note": "Its cell has 108 sites. Its face's top atoms have shifted, to a form that DFT puts under the ideal cut. The crystal distorts easily: one vacancy or antisite can shift half of the bulk cell's atoms by about 0.08 Å or more, so its defects' energies and entropies may depend on the cell more than most crystals' do. The perfect crystal is close to unstable: its cell's softest vibration, of 0.4 THz, goes to 0.8i THz when its lengths grow by 1%. So its harmonic entropies and prefactors, and the numbers of defects and rates that rest on them, may be off tenfold or more.", "r²SCAN": 1.37, "PBEsol": 1.53, "RPBE": 1.34}], "agreement": {"margin": 0.05, "all methods": {"on_each_member's_sign": {"agree": 5, "disagree": 0}, "on_each_pair's_order": {"agree": 8, "disagree": 0, "too_close_to_tell": 2}}, "PBEsol against r²SCAN": {"on_each_member's_sign": {"agree": 5, "disagree": 0}, "on_each_pair's_order": {"agree": 9, "disagree": 0, "too_close_to_tell": 1}, "mean_difference": 0.19, "mean_absolute_difference_as_percent_of_the_mean_size": 13.5, "mean_absolute_difference_in_changes_between_members_as_percent_of_their_mean_size": 22.4}, "RPBE against r²SCAN": {"on_each_member's_sign": {"agree": 5, "disagree": 0}, "on_each_pair's_order": {"agree": 8, "disagree": 0, "too_close_to_tell": 2}, "mean_difference": -0.072, "mean_absolute_difference_as_percent_of_the_mean_size": 5.1, "mean_absolute_difference_in_changes_between_members_as_percent_of_their_mean_size": 34.7}}}]}